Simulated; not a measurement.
{"formula": "Y2Mo4O15", "space_group": "P2_1/c", "property": "relaxed structure and ground state", "method": {"name": "r²SCANh", "program": "dft", "in_general": "The crystal is relaxed with density functional theory in a plane-wave PAW code, using r²SCANh, a hybrid of r²SCAN with a tenth of exact exchange, with spin. DFT starts from a learned potential's guess (PET-MAD or PET-OMat) where that lies near the starting structure, and from the starting structure too where the guess goes far. A few collinear magnetic orders are tried wherever a moment survives, and the relaxation keeps the starting symmetry unless such an order lowers it. All this is at 0 K, for perfectly ordered crystals, without zero-point energy, spin–orbit coupling, a Hubbard U or long-range dispersion forces. Here r²SCAN relaxes each crystal first and searches its magnetic orders. r²SCANh then relaxes it again on a coarser k-mesh, and its energy is corrected to the usual mesh by the change that r²SCAN shows between the two. That leaves an error of about 2 meV per atom in an insulator, and up to 20 in a metal. Where both functionals give a crystal no moments and a gap of over 0.15 eV, and r²SCAN shows that the coarser mesh displaces its structure, that is corrected in the same way."}, "values": {"volume_Å3_per_atom": 15.84, "density_g_per_cm3": 4.0, "formation_energy_eV_per_atom": -2.586, "band_gap_eV": 4.65, "least_direct_gap_eV": 4.72, "magnetic_order": "none"}, "structure": {"cell": {"a": 6.808, "b": 9.582, "c": 10.571, "beta": 105.28}, "sites": [["Y", "4e", 0.2895, 0.0233, 0.7247], ["Mo", "4e", 0.1197, 0.0958, 0.1551], ["Mo", "4e", 0.4193, 0.7434, 0.9893], ["O", "2a", 0, 0, 0], ["O", "4e", 0.0518, 0.0288, 0.2905], ["O", "4e", 0.1111, 0.2234, 0.6464], ["O", "4e", 0.2562, 0.6354, 0.3845], ["O", "4e", 0.2819, 0.6527, 0.0818], ["O", "4e", 0.3759, 0.0562, 0.1812], ["O", "4e", 0.3811, 0.1682, 0.9009], ["O", "4e", 0.4792, 0.1271, 0.6038]], "relaxed_in": "r²SCANh", "starting_structure": "a measured one from the Crystallography Open Database", "before_relaxation": {"space_group": "P2_1/c", "cell": {"a": 6.819, "b": 9.591, "c": 10.53, "beta": 105.59}, "sites": [["Y", "4e", 0.2874, 0.023, 0.7232], ["Mo", "4e", 0.1211, 0.0951, 0.1561], ["Mo", "4e", 0.4183, 0.7432, 0.9887], ["O", "2a", 0, 0, 0], ["O", "4e", 0.0547, 0.028, 0.2933], ["O", "4e", 0.1112, 0.2242, 0.6464], ["O", "4e", 0.2545, 0.6345, 0.3824], ["O", "4e", 0.2776, 0.6528, 0.0796], ["O", "4e", 0.3781, 0.0569, 0.1832], ["O", "4e", 0.3824, 0.1682, 0.8995], ["O", "4e", 0.4782, 0.127, 0.6028]]}}, "measured": ["Measured at an unlisted temperature: a = 6.819 Å, b = 9.591 Å, c = 10.530 Å and β = 105.59° (Laufer et al., New Journal of Chemistry, 2013; COD 7054112). The relaxed volume is 0.3% larger. In the measured cell, the relaxed fractional coordinates put every atom within 0.04 Å of its measured place."], "notes_on_the_results": {"notes": ["Relaxed Y₂Mo₄O₁₅: space group P2_1/c, 42 atoms in the primitive cell, 15.84 Å³ per atom, 4.00 g/cm³", "Neighbours: Y has 7 O at 2.25 to 2.36 Å. Mo1 has 5 O (4 at 1.73 to 1.87 and 1 at 2.51 Å) [MoO₄ tetrahedron, angles 103 to 116°]. Mo2 has 4 O at 1.74 to 1.78 Å [MoO₄ tetrahedron]. O1 has 2 Mo at 1.87 Å (180° apart). O2, O3, O5, O6, O7 and O8 have 1 Mo at 1.73 to 1.76 Å and 1 Y at 2.25 to 2.36 Å. O4 has 2 Mo at 1.78 and 2.51 Å and 1 Y at 2.33 Å. The shortest Y–Mo distance is 3.54 Å and Mo–Mo 3.74 Å.", "Formation energy: −2.586 eV per atom, from hcp Y (space group P6_3/mmc, ferromagnetic in the lowest state that our search found in r²SCANh, unlike the real metal; the moments lower it by about 75 meV per atom), bcc Mo (space group Im-3m) and O₂ molecules.", "Magnetism: no moments.", "r²SCAN had relaxed the crystal to 15.93 Å³ per atom.", "Band gap (r²SCANh): 4.65 eV, indirect, from the zone-boundary point k = (0.5, 0, 0) to Γ. The least direct gap is 4.72 eV, at the zone-boundary point k = (0.5, 0, 0). On this structure r²SCAN's gap is 3.83 eV, and its least direct gap is 3.90 eV. Here k is in the reciprocal axes of the conventional cell."]}, "run_times": {"this_calculation": ["The learned potential PET-MAD, first guess at the structure, which DFT may not use (42 atoms): 17 s on 4 vCPUs (AMD EPYC).", "r²SCAN single point, 4 runs (42 atoms): from 25 s (6 k-points) to 1.8 min (60 k-points) on 4 vCPUs, summing to 4.2 min.", "r²SCAN relaxation (42 atoms, 20 k-points, 5 steps): 42 s on 4 vCPUs (Intel Xeon 6975P-C).", "r²SCANh relaxation (42 atoms, 6 k-points, 5 steps): 50 s on 16 vCPUs (AMD EPYC).", "r²SCAN single point with band energies (42 atoms, 20 k-points, bands at 47 k-points): 3 s on one H100 GPU.", "r²SCAN single point with band energies (42 atoms, 20 k-points, bands at 10 k-points): 54 s on 4 vCPUs (Intel Xeon Platinum 8375C).", "r²SCANh single point with band energies (42 atoms, 12 k-points, bands at 2 k-points): 35 s on 32 vCPUs (AMD EPYC).", "Together these used 56 vCPU-minutes and 3 s of an H100."]}}